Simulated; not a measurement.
{"formula": "(HCl)2(Br2)", "space_group": "P-1", "property": "electric field gradients and quadrupole couplings", "method": {"name": "r²SCAN+rVV10", "program": "dft", "known_error": "In our tests on 74 crystals, 83 quadrupole couplings of various elements lay typically 10% from the measured ones, and within 25% four times in five, though small ones can be far off."}, "notes": ["The gradients are for atoms at rest. Vzz is the tensor's principal value of largest size. A coupling is the size of eQVzz/h, for the isotope's tabulated quadrupole moment Q (Stone, IAEA, INDC(NDS)-0833, 2021).", "Our tests had no ²H.", "The remaining notes are on the crystal's structure and ground state.", "In a crystal of molecules, the gap in r²SCAN+rVV10 was typically 35 to 45% narrower than by G₀W₀ in our tests."], "caution": "The crystal's structure or ground state is in some doubt; see the notes after the results.", "structure": {"cell": {"a": 3.933, "b": 5.735, "c": 6.528, "alpha": 110.66, "beta": 94.87, "gamma": 90.13}, "sites": [["H", "2i", 0.308, 0.2434, 0.0484], ["Br", "2i", 0.4064, 0.698, 0.6], ["Cl", "2i", 0.1509, 0.2029, 0.8543]], "relaxed_in": "r²SCAN+rVV10", "starting_structure": "a calculated one from the Alexandria database"}, "values": {"sites": {"H": {"Vzz_1e21_V_per_m2": 2.21, "asymmetry": 0.03, "isotope": "2H", "quadrupole_coupling_size_MHz": 0.153, "highest_NQR_line_MHz": 0.116}, "Br": {"Vzz_1e21_V_per_m2": 101, "asymmetry": 0.12, "isotope": "79Br", "quadrupole_coupling_size_MHz": 754, "highest_NQR_line_MHz": 378}, "Cl": {"Vzz_1e21_V_per_m2": 28.3, "asymmetry": 0.23, "Vzz_axis": "towards a neighbouring H", "isotope": "35Cl", "quadrupole_coupling_size_MHz": 55.8, "highest_NQR_line_MHz": 28.2}}}, "ground_state": {"method": "r²SCAN+rVV10", "program": "dft", "energy_above_hull_meV_per_atom": 22, "magnetic_order": "none"}, "notes_on_the_results": {"notes": ["By Löwdin's projections, Cl's p orbital along the axis of Vzz holds 1.41 electrons, and the two across it 1.95 each on average. These counts move charge from anions to cations, so they compare only between sites with like neighbours, and to about 0.03 electron. In our tests such counts followed large changes of a gradient, but not always those of about 10%.", "The remaining notes are on the crystal's structure and ground state.", "The crystal's relaxation moved far from the starting structure."]}, "run_times": {"this_property": ["r²SCAN+rVV10 single point with electric field gradients (6 atoms, 300 k-points): 6 s on 16 vCPUs (Intel Xeon).", "r²SCAN+rVV10 single point (6 atoms, 300 k-points): 7 s on 16 vCPUs (Intel Xeon).", "Together these used 3.5 vCPU-minutes."]}}